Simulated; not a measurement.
{"formula": "CuAlSe2", "space_group": "P4_2/m", "property": "electric field gradients and quadrupole couplings", "method": {"name": "r²SCAN+rVV10", "program": "dft", "known_error": "In our tests on 74 crystals, 83 quadrupole couplings of various elements lay typically 10% from the measured ones, and within 25% four times in five, though small ones can be far off."}, "notes": ["The gradients are for atoms at rest. Vzz is the tensor's principal value of largest size. A coupling is the size of eQVzz/h, for the isotope's tabulated quadrupole moment Q (Stone, IAEA, INDC(NDS)-0833, 2021).", "The remaining notes are on the crystal's structure and ground state.", "r²SCAN+rVV10 puts Cu's and Ag's filled d levels too high, so such a compound's gap is typically 0.6 to 1.1 eV too narrow, and can close."], "values": {"sites": {"Cu": {"Vzz_1e21_V_per_m2": -10.2, "asymmetry": 0.29, "Vzz_axis": "at right angles to c (towards a neighbouring Se)", "isotope": "63Cu", "quadrupole_coupling_size_MHz": 54.4, "highest_NQR_line_MHz": 27.6}, "Al": {"Vzz_1e21_V_per_m2": -0.53, "asymmetry": 0.0, "isotope": "27Al", "quadrupole_coupling_size_MHz": 1.89, "highest_NQR_line_MHz": 0.568}, "Se": {"Vzz_1e21_V_per_m2": -4.4, "asymmetry": 0.51}}}, "structure": {"cell": {"a": 5.724, "c": 6.099}, "sites": [["Cu", "2c", 0, 0.5, 0], ["Al", "2e", 0, 0, 0.25], ["Se", "4j", 0.2593, 0.2017, 0]], "relaxed_in": "r²SCAN+rVV10", "starting_structure": "a calculated one from the Open Quantum Materials Database"}, "ground_state": {"method": "r²SCAN+rVV10", "program": "dft", "energy_above_hull_meV_per_atom": 147, "magnetic_order": "none"}, "notes_on_the_results": {"notes": ["By Löwdin's projections, Cu's d orbitals hold 9.82 electrons, and dxy + dx²−y² − (dxz + dyz)/2 − dz² is +0.12, with z along the axis of Vzz. These counts move charge from anions to cations, so they compare only between sites with like neighbours, and to about 0.03 electron. A positive imbalance makes Vzz more positive, but uneven p orbitals, which aren't counted, often outweigh it.", "The remaining notes are on the crystal's structure and ground state.", "The crystal lies 147 meV per atom above another structure of this formula, a measured one (COD 1542202) in space group I-42d."]}, "run_times": {"this_property": ["r²SCAN+rVV10 single point with electric field gradients (8 atoms, 200 k-points): 14 s on 4 vCPUs (AMD EPYC).", "r²SCAN+rVV10 single point (8 atoms, 200 k-points): 17 s on 4 vCPUs (AMD EPYC).", "Together these used 2.1 vCPU-minutes."]}}